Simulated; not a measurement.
{"formula": "Sr4Zn3In", "space_group": "I4/mmm", "property": "orbital make-up of the electronic states", "method": {"name": "r²SCAN, with Löwdin's projections of the states", "program": "our DFT code", "known_error": "In our tests on 61 crystals, our DFT code and VASP agreed within 0.05 eV on a centre and 1 point on a share nine times in ten, but another choice of orbitals often changes a share by 10 to 60% of itself, and typically moves a centre by 0.1 eV, or by 0.3 for an early metal's d and 0.7 for a metal's p."}, "notes": ["Our DFT code projects the states on free atoms' orbitals, made orthogonal by Löwdin's method, and our own script averages over energy, so counts and shares are approximate.", "A shell's centre is the mean energy of the middle 80% of its filled states, over all its element's atoms, and its marks are the means around their 10% and 90% points. Its count includes its share of the bonds, so a formally empty shell has one too.", "In our tests against measurement (in arXiv:1505.05245 and arXiv:2007.11150), r²SCAN put the d states of Zn and Cd 1.6 to 3.2 eV too high.", "Energies are from the Fermi level, and states are counted down to −17 eV. A shell may have gaps between its marks, so its centre is a mean and needn't be a level. Weight in a distant band can pull a mark far out, and the centre too.", "Densities of states are of both spins, and are converged to about 5%, except beside narrow peaks and in dips. Those at the Fermi level are averaged over about 0.1 eV, so beside a steep edge they take in its tail.", "The rest of the states lies in shells that aren't named, such as most elements' outer s, or in no orbital, as between the atoms. Most metals' empty p shells aren't projected on, so their neighbours' counts and shares take in part of that weight.", "The empty d shell of Sr is projected on for the shares, and not for the counts.", "The d shell of Sr is wide enough to take in part of the neighbours' states, so its weight at the Fermi level can be too high.", "These states are calculated without spin–orbit coupling, which would split In 5p."], "structure": {"cell": {"a": 5.579, "c": 15.684}, "sites": [["Sr", "8g", 0, 0.5, 0.1275], ["Zn", "2a", 0, 0, 0], ["Zn", "4e", 0, 0, 0.2514], ["In", "2b", 0, 0, 0.5]], "relaxed_in": "r²SCAN", "starting_structure": "a guess, made by putting other elements into a known structure and scaling its cell"}, "values": {"filled_shells": {"Zn 3d": {"electrons_per_atom": 10.0, "centre_eV": -7.17, "lower_mark_eV": -7.2, "upper_mark_eV": -7.1}, "In 5s": {"electrons_per_atom": 1.7, "centre_eV": -5.09, "lower_mark_eV": -6.0, "upper_mark_eV": -3.2}, "In 5p": {"electrons_per_atom": 3.4, "centre_eV": -0.96, "lower_mark_eV": -2.9, "upper_mark_eV": -0.2}}, "states_at_the_fermi_level_per_eV_per_atom": 0.57, "mean_states_per_eV_per_atom_in_ranges_from_the_fermi_level": {"−1.5 to 0 eV": 0.65, "−0.3 to 0 eV": 0.69, "0 to 0.3 eV": 0.59, "0 to 1.5 eV": 0.53}, "shares_at_the_fermi_level_percent": {"Sr 4d": 52, "In 5p": 21, "In 5s": 1, "the rest": 27}, "states_at_the_fermi_level_per_eV_per_atom_of_its_element": {"Sr 4d": 0.59, "Zn 3d": 0.004, "In 5s": 0.031, "In 5p": 0.96}}, "ground_state": {"method": "r²SCAN", "program": "our DFT code", "energy_above_hull_meV_per_atom": 50, "magnetic_order": "none"}, "notes_on_the_results": {"notes": ["Within 1.5 eV of the Fermi level the density of states, per eV and atom and averaged over about 0.1 eV, is highest (0.92) at −0.65 eV. It stays above half of that from −1.13 to +0.58 eV. Within 1.5 eV of the Fermi level it is lowest (0.27) at the lower end of that range."]}, "run_times": {"this_property": ["Our DFT code, r²SCAN single point with density of states, 2 runs (8 atoms, 7×7×7 k-mesh, 13×13×13 k-mesh for the density of states): 12 to 42 s each on 16 vCPUs.", "Of these, the runs added for the analysis of the shells (methods run: r²SCAN) used 11 vCPU-minutes.", "Of these, the runs added for the analysis of the Fermi level (methods run: r²SCAN) used 3.2 vCPU-minutes.", "A calculation may also rest on runs that weren't added for it."]}}